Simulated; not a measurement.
{"formula": "TlMnF6", "space_group": "P-1", "property": "magnetic ground state among collinear orders", "method": {"name": "r²SCAN+U (U = 1.7 eV on Mn)", "program": "dft", "known_error": "On oxides and halides with a U in our tests, it told rightly whether a magnet has a net moment or is an antiferromagnet in 158 of 184, missed measured ordered moments by 0.3 μB on average, and gave an order to 10 of 11 that really have none. Its competing phases and elements may have used any of our builds. Put on one zero, their energies agreed within 0.13 meV per atom in nine of ten, but about one magnetic run in fifty ended in another state."}, "notes": ["The moments are spins alone, and a site's is that within a sphere whose radius is about 0.4 of its atom's shortest bond.", "A label such as F2 counts that element's sites, in the structure's order.", "The values with spin–orbit coupling rest on a further run, with no atom moved and the spins started along c. All the others leave it out.", "In our tests on five chlorides and bromides, the gap in r²SCAN with a U was up to 1.5 eV too narrow. We have tested no fluoride, whose gap may be several eV too narrow."], "caution": "Some of these results are doubtful; see the notes after them.", "values": {"magnetic_order": "antiferromagnetic", "kind_of_order_is_decided_in_this_method": true, "net_moment_μB_per_formula_unit": 0.0, "site_moments_μB": {"Mn": [3.29, -3.29], "F2": [0.03, -0.03]}, "with_spin_orbit": {"sizes_of_spin_moments_μB": {"Mn": 3.29}}, "without_it_on_the_same_k_points": {"sizes_of_spin_moments_μB": {"Mn": 3.29}}, "list_of_orders": [{"order": "the ground state's order (spins opposed in all of the Mn–Mn pairs at 5.07 Å, none at 5.15 Å, all at 5.58 Å and none at 5.61 Å)", "energy_meV_per_magnetic_atom": -1.8}, {"order": "spins opposed in none of the Mn–Mn pairs at 5.07 Å, all at 5.15 Å, none at 5.58 Å and none at 5.61 Å", "energy_meV_per_magnetic_atom": -1.6}, {"order": "spins opposed in all of the Mn–Mn pairs at 5.07 Å, none at 5.15 Å, none at 5.58 Å and all at 5.61 Å", "energy_meV_per_magnetic_atom": -1.2}, {"order": "spins opposed in none of the Mn–Mn pairs at 5.07 Å, all at 5.15 Å, all at 5.58 Å and all at 5.61 Å", "energy_meV_per_magnetic_atom": -0.7}, {"order": "parallel spins", "energy_meV_per_magnetic_atom": 0}]}, "structure": {"cell": {"a": 5.066, "b": 5.15, "c": 5.579, "alpha": 65.61, "beta": 63.41, "gamma": 62.55}, "sites": [["Tl", "1a", 0, 0, 0], ["Mn", "1h", 0.5, 0.5, 0.5], ["F", "2i", 0.1334, 0.4138, 0.7327], ["F", "2i", 0.2565, 0.8905, 0.2524], ["F", "2i", 0.4257, 0.7273, 0.7242]], "relaxed_in": "r²SCAN+U (U = 1.7 eV on Mn)", "starting_structure": "a calculated one from the Alexandria database"}, "ground_state": {"method": "r²SCAN+U", "program": "dft", "energy_above_hull_meV_per_atom": 24}, "notes_on_the_results": {"notes": ["By their coarse meshes of k-points, the list's energies can be several meV off.", "Spins are opposed in all of the Mn–Mn pairs at 5.07 Å and in none at 5.15 Å. The spins form alternating (101) layers, 3.9 Å apart.", "This is the lowest state found from eight collinear starts. The list's distances and energies, per Mn, are from rougher runs with fewer k-points, on the structure relaxed from parallel spins. With the full k-points, and relaxed only where that promised a gain, this state lies 1.8 meV per Mn below parallel spins. Relaxing this order promised next to no gain, so its structure is the one to which the parallel start relaxed. The list leaves out further states, from −0.7 up.", "The electrons with a U may settle in several states, and this is the lowest that a search found in this cell."]}}